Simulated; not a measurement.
{"formula": "CsPb2InBr8", "space_group": "P-1", "property": "relaxed structure and formation energy", "method": {"name": "r²SCAN+rVV10", "program": "dft"}, "notes": ["A learned potential took the relaxation's first steps, and DFT finished it. No distortion of lower symmetry was looked for, except any that an order of spins or orbitals brings, so the crystal may be unstable against one.", "The values with spin–orbit coupling rest on a further run, with no atom moved. All the others leave it out. In our tests on four compounds of Pb, formation energies lay 0.12 eV per atom below measured enthalpies on average without the coupling, and 0.03 below with it.", "The hull is built from a list of measured and predicted phases of these elements, in the same method. Most of those were relaxed by a learned potential and then loosely by DFT, which in a few left the potential's cell as it was.", "Without spin–orbit coupling, which lowers free atoms of Tl, Pb, Bi and Po, the cohesive energy is too high.", "A label such as Br1 counts that element's sites, in the structure's order.", "The formation energy is relative to bcc Cs, fcc Pb, fcc In and solid Br₂.", "Our list of phases has no other structure of this formula, so none was compared.", "Without spin–orbit coupling, the gap in r²SCAN+rVV10 of a halide of Tl or Pb is typically about 10% too narrow."], "structure": {"cell": {"a": 6.919, "b": 7.344, "c": 8.505, "alpha": 91.05, "beta": 73.12, "gamma": 91.56}, "sites": [["Cs", "1a", 0, 0, 0], ["Pb", "2i", 0.4785, 0.4526, 0.2638], ["In", "1f", 0.5, 0, 0.5], ["Br", "2i", 0.2094, 0.7411, 0.5904], ["Br", "2i", 0.2246, 0.548, 0.0515], ["Br", "2i", 0.2357, 0.2564, 0.6368], ["Br", "2i", 0.4132, 0.051, 0.2145]], "relaxed_in": "r²SCAN+rVV10", "before_relaxation": {"source": "a calculated one from the Alexandria database", "space_group": "P-1", "cell": {"a": 7.474, "b": 7.659, "c": 8.533, "alpha": 88.65, "beta": 75.41, "gamma": 88.32}, "sites": [["Cs", "1a", 0, 0, 0], ["Pb", "2i", 0.4897, 0.4499, 0.2591], ["In", "1f", 0.5, 0, 0.5], ["Br", "2i", 0.2325, 0.7579, 0.5857], ["Br", "2i", 0.2352, 0.5583, 0.0444], ["Br", "2i", 0.2627, 0.2607, 0.6394], ["Br", "2i", 0.408, 0.0759, 0.2152]]}}, "values": {"formation_energy_eV_per_atom": -1.21, "energy_above_hull_meV_per_atom": 27, "cohesive_energy_eV_per_atom": 3.0, "band_gap_eV": 2.9, "gap_is_direct": true, "least_direct_gap_eV": 2.9, "density_g_per_cm3": 5.23, "volume_Å3_per_atom": 34.45, "magnetic_order": "none", "formation_energy_with_spin_orbit_eV_per_atom": -1.163, "band_gap_with_spin_orbit_eV": 2.84, "least_direct_gap_with_spin_orbit_eV": 2.87, "dimensions_of_bonding": 3, "is_polar": false, "nearest_neighbours_Å": {"In–Br": 2.67, "Pb–Br": 2.87, "Cs–Br": 3.59}, "neighbours": {"Cs": "12 Br at 3.59 to 4.34 Å", "Pb": "7 Br at 2.87 to 3.56 Å", "In": "6 Br (2 at 2.67, 2 at 2.68 and 2 at 2.70 Å) [InBr₆ octahedron]", "Br1": "1 In at 2.68 Å, 2 Pb at 3.16 and 3.56 Å and 1 Cs at 3.85 Å", "Br2": "2 Pb at 2.87 and 2.97 Å (100° apart) and 2 Cs at 3.79 and 4.34 Å", "Br3": "1 In at 2.67 Å, 2 Pb at 3.14 and 3.45 Å and 1 Cs at 3.59 Å", "Br4": "1 In at 2.70 Å, 1 Pb at 3.01 Å (In–Br–Pb 87°) and 2 Cs at 3.82 and 3.96 Å"}, "shortest_distances_of_other_pairs_Å": {"Pb–In": 3.94}, "lowest_mixture_of_other_formulas": [{"formula": "PbBr2", "space_group": "Pnma", "share_of_atoms": 0.5, "formation_energy_eV_per_atom": -1.055, "structure_is_from": "the Materials Project"}, {"formula": "Cs3In2Br9", "space_group": "P6_3/mmc", "share_of_atoms": 0.389, "formation_energy_eV_per_atom": -1.537, "structure_is_from": "Alexandria"}, {"formula": "InBr3", "space_group": "C2/m", "share_of_atoms": 0.111, "formation_energy_eV_per_atom": -1.007, "structure_is_from": "the Materials Project"}], "energy_above_that_mixture_meV_per_atom": 27}, "notes_on_the_results": {"notes": ["Through its 7 Br, Pb shares faces with 1 Pb and 1 In, and edges with 1 Pb and 1 In. Through its 6 Br, In shares faces with 2 Pb, and edges with 2 Pb. That count leaves out Cs.", "No moments survive from a start with parallel spins.", "The band gap is direct, at Γ. The valence bands are as high at a point near k = (−0.07, 0.22, 0.42), to within 0.01 eV. Here k is in the reciprocal axes of the conventional cell."], "on_the_method": {"known_error": "On compounds with a large volume per atom in our tests, it missed measured formation enthalpies by 0.06 eV per atom and volumes by 1.7% on average. Its competing phases and elements may have used any of our builds. Put on one zero, their energies agreed within 0.13 meV per atom in nine of ten, but about one magnetic run in fifty ended in another state."}}, "run_times": {"relaxation_and_ground_state": ["The learned potential PET-MAD, first guess at the structure, which DFT may not use (12 atoms): 15 s on 4 vCPUs (AMD EPYC).", "r²SCAN+rVV10 single point, 2 runs (12 atoms): 9 s (96 k-points) and 14 s (24 k-points, spin-polarised) on 16 vCPUs (Intel Xeon).", "r²SCAN+rVV10 single point (12 atoms, 18 k-points): 11 s on 4 vCPUs (Intel Xeon).", "r²SCAN+rVV10 relaxation (12 atoms, 24 k-points, 9 steps): 13 s on 16 vCPUs (Intel Xeon).", "r²SCAN+rVV10 single point with band energies, 2 runs (12 atoms, 24 k-points): 6 s (bands at 23 k-points) and 11 s (bands at 106 k-points) on 16 vCPUs (Intel Xeon).", "r²SCAN+rVV10+SOC single point with band energies (12 atoms, 18 k-points, bands at 13 k-points): 22 s on 16 vCPUs (Intel Xeon).", "Together these used 22 vCPU-minutes."]}}